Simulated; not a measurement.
{"formula": "AmSiF7", "space_group": "P2_1", "property": "relaxed structure and formation energy", "method": {"name": "r²SCAN", "program": "dft", "known_error": "On compounds of Pa to Cm in our tests, with or without rVV10, it missed over 50 measured formation enthalpies by 0.07 to 0.08 eV per atom and 147 volumes by 2.2% on average."}, "notes": ["DFT took every step of the relaxation. No distortion of lower symmetry was looked for, except any that an order of spins or orbitals brings, so the crystal may be unstable against one.", "The values with spin–orbit coupling rest on a further run, with no atom moved and the spins started along c. All the others leave it out. With Pa to Cm we haven't tested the coupling's effect on the formation energy against measurement, and it can differ much between functionals and between programs.", "The hull is built from a list of measured and predicted phases of these elements, in the same method. Most of those were relaxed by a learned potential and then loosely by DFT, which in a few left the potential's cell as it was.", "In our tests the cohesive energies of Th to Cm missed by up to 1 eV per atom.", "The density takes Am's mass number as 243.", "A label such as F1 counts that element's sites, in the structure's order.", "Our list of phases has no other structure of this formula, so none was compared.", "Nearly all the compounds of Am from which the hull is built are copies of like elements' compounds, so a missing competing phase is likelier than usual.", "A partly filled 5f shell has several states in r²SCAN, and a calculation can end in one that is up to 0.1 eV per atom above the lowest, with another gap and another ranking of the magnetic orders. In our tests against measurement, r²SCAN bound trivalent americium too weakly, by about 0.8 eV for each Am atom, and tetravalent by 0.4. So it can make americium divalent where it really isn't.", "The moments on americium are the spins alone, without the orbital moment. In trivalent americium, the usual kind, the orbital moment cancels the spin, so americium may really have no moment.", "Americium has no stable isotope, so this crystal is radioactive.", "Its two gaps alone don't show whether spin–orbit coupling has inverted the bands.", "With spin–orbit coupling a gap in r²SCAN is usually too narrow, unless the bands are inverted, so it needn't be nearer the real one than the gap without.", "r²SCAN can choose the wrong magnetic order, or give one to a crystal that really has none."], "caution": "Some of these results are doubtful; see the notes after them.", "structure": {"cell": {"a": 6.046, "b": 5.108, "c": 7.857, "beta": 101.75}, "sites": [["Am", "2a", 0.1633, 0, 0.1884], ["Si", "2a", 0.3067, 0.0153, 0.7188], ["F", "2a", 0.1069, 0.7827, 0.7146], ["F", "2a", 0.1041, 0.588, 0.0543], ["F", "2a", 0.1039, 0.2492, 0.6948], ["F", "2a", 0.2713, -0.0011, 0.5002], ["F", "2a", 0.3428, 0.0353, 0.938], ["F", "2a", 0.4976, 0.751, 0.2773], ["F", "2a", 0.4881, 0.2871, 0.2615]], "relaxed_in": "r²SCAN", "before_relaxation": {"source": "a guess, made by putting other elements into another crystal's structure, with its cell estimated from like compounds, by learned potentials and a fit to DFT's volumes", "space_group": "P2_1", "cell": {"a": 5.755, "b": 5.366, "c": 7.812, "beta": 102.18}, "sites": [["Am", "2a", 0.165, 0, 0.1903], ["Si", "2a", 0.307, 0.0144, 0.7207], ["F", "2a", 0.0882, 0.8008, 0.7131], ["F", "2a", 0.0959, 0.6366, 0.036], ["F", "2a", 0.1047, 0.2507, 0.701], ["F", "2a", 0.2672, 0.0003, 0.5001], ["F", "2a", 0.3528, 0.0324, 0.9422], ["F", "2a", 0.4802, 0.7334, 0.2788], ["F", "2a", 0.482, 0.2863, 0.2591]]}}, "values": {"formation_energy_eV_per_atom": -3.682, "energy_above_hull_meV_per_atom": 0, "cohesive_energy_eV_per_atom": 5.14, "band_gap_eV": 0.79, "gap_is_direct": true, "least_direct_gap_eV": 0.79, "density_g_per_cm3": 5.65, "volume_Å3_per_atom": 13.2, "magnetic_order": "ferromagnetic", "kind_of_order_is_decided_in_this_method": false, "net_moment_μB_per_formula_unit": 6.0, "formation_energy_with_spin_orbit_eV_per_atom": -3.693, "band_gap_with_spin_orbit_eV": 0.48, "dimensions_of_bonding": 3, "is_polar": true, "nearest_neighbours_Å": {"Si–F": 1.68, "Am–F": 2.28}, "neighbours": {"Am": "8 F at 2.28 to 2.44 Å [1 more F at 3.18 Å]", "Si": "6 F (1 at 1.68 and 5 at 1.69 Å) [SiF₆ octahedron]", "F1, F3, F4, F5, F6 and F7": "1 Si at 1.68 to 1.69 Å and 1 Am at 2.37 to 2.44 Å", "F2": "2 Am at 2.28 and 2.35 Å (125° apart)"}, "shortest_distances_of_other_pairs_Å": {"Am–Si": 3.95}, "lowest_mixture_of_other_formulas": [{"formula": "SiF4", "space_group": "I-43m", "share_of_atoms": 0.556, "formation_energy_eV_per_atom": -3.381, "structure_is_from": "the Materials Project"}, {"formula": "AmF3", "space_group": "P6_3cm", "share_of_atoms": 0.444, "formation_energy_eV_per_atom": -4.032, "structure_is_by_analogy": true}], "energy_above_that_mixture_meV_per_atom": -12}, "notes_on_the_results": {"notes": ["Through its 8 F, Am shares corners with 2 Am and 6 Si. Through its 6 F, Si shares corners with 6 Am.", "The formation energy is relative to distorted double hcp Am (antiferromagnetic in r²SCAN, unlike the real metal), diamond Si and F₂ molecules.", "The magnetic order is undecided, since the lowest states are too close to rank with confidence.", "The band gap is direct, at Γ. Both edges of the gap belong to the majority spin. The valence bands are as high at the zone-boundary point k = (0.5, 0, 0), to within 0.01 eV. r²SCAN puts the filled 5f levels of americium too high and the empty ones too low, so the real gap may be much wider than r²SCAN's, as it was by 1.5 to 2 eV in our tests of three dioxides. Here k is in the reciprocal axes of the conventional cell."]}, "run_times": {"relaxation_and_ground_state": ["r²SCAN single point, 4 runs (18 atoms, spin-polarised): from 1.9 min (60 k-points, light settings) to 3.0 min (36 k-points) on 4 vCPUs (Intel Xeon), summing to 9.1 min.", "r²SCAN single point, 14 runs (spin-polarised): from 33 s (18 atoms, 72 k-points, light settings) to 3.5 min (18 atoms, 192 k-points) on 16 vCPUs (Intel Xeon), summing to 24 min.", "r²SCAN relaxation (18 atoms, 72 k-points, spin-polarised, 11 steps): 7.9 min on 16 vCPUs (Intel Xeon).", "r²SCAN single point with band energies, 3 runs (18 atoms, spin-polarised): from 62 s (60 k-points, bands at 16 k-points) to 3.5 min (200 k-points, bands at 176 k-points) on 16 vCPUs (Intel Xeon), summing to 6.4 min.", "r²SCAN+SOC single point with band energies, 2 runs (18 atoms, 60 k-points): 8.5 min (bands at 16 k-points) and 35 min (with a search for the band edges over many further k-points) on 16 vCPUs (Intel Xeon).", "Together these used 22 vCPU-hours."]}}